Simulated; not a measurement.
{"formula": "BaLa3Ru", "space_group": "Amm2", "property": "electric field gradients and quadrupole couplings", "method": {"name": "r²SCAN", "program": "dft", "known_error": "In our tests on 74 crystals, none a known magnet or with a U, 83 quadrupole couplings lay typically 10% from the measured ones, but small ones can be far off, and in four salts with nearly degenerate d orbitals Fe's Mössbauer splittings were mostly 1.6 to 3 times too large."}, "notes": ["The gradients are for atoms at rest. Vzz is the tensor's principal value of largest size. A coupling is the size of eQVzz/h, for the isotope's tabulated quadrupole moment Q (Stone, IAEA, INDC(NDS)-0833, 2021). A site's number counts its element's sites in the structure's order.", "The gradients are those of the magnetic state, whose order, uneven filling of the orbitals or slight distortion can give a site a gradient or an asymmetry that the structure's symmetry forbids. Where it makes a site's atoms differ, the largest is given. An NQR line leaves out the hyperfine field of that order, which would split it.", "The remaining notes are on the crystal's structure and ground state.", "r²SCAN can give a metal moments that are too large, or that the real one lacks, and can choose the wrong order."], "caution": "The crystal's structure or ground state is in some doubt; see the notes after the results.", "structure": {"cell": {"a": 4.253, "b": 8.381, "c": 21.943}, "sites": [["Ba", "2a", 0, 0, 0], ["Ba", "2a", 0, 0, 0.2287], ["La", "2a", 0, 0, 0.4719], ["La", "2a", 0, 0, 0.7348], ["La", "4e", 0.5, 0.2159, 0.6048], ["La", "4e", 0.5, 0.2273, 0.8599], ["Ru", "2a", 0, 0, 0.6056], ["Ru", "2a", 0, 0, 0.8494]], "relaxed_in": "r²SCAN", "starting_structure": "a calculated one from the Alexandria database"}, "values": {"sites": {"Ba1": {"Vzz_1e21_V_per_m2": -7.72, "asymmetry": 0.62, "isotope": "137Ba", "quadrupole_coupling_size_MHz": 44.0, "highest_NQR_line_MHz": 23.4}, "Ba2": {"Vzz_1e21_V_per_m2": -1.59, "asymmetry": 0.68, "isotope": "137Ba", "quadrupole_coupling_size_MHz": 9.09, "highest_NQR_line_MHz": 4.88}, "La1": {"Vzz_1e21_V_per_m2": 5.71, "asymmetry": 0.12, "Vzz_axis": "along b", "isotope": "139La", "quadrupole_coupling_size_MHz": 28.5, "highest_NQR_line_MHz": 6.09}, "La2": {"Vzz_1e21_V_per_m2": 20.0, "asymmetry": 0.03, "Vzz_axis": "along c (towards a neighbouring Ru)", "isotope": "139La", "quadrupole_coupling_size_MHz": 99.6, "highest_NQR_line_MHz": 21.3}, "La3": {"Vzz_1e21_V_per_m2": 2.99, "asymmetry": 0.55, "Vzz_axis": "at 56° to its shortest bond (to Ru)", "isotope": "139La", "quadrupole_coupling_size_MHz": 14.9, "highest_NQR_line_MHz": 3.09}, "La4": {"Vzz_1e21_V_per_m2": 1.5, "asymmetry": 0.79, "Vzz_axis": "along c", "isotope": "139La", "quadrupole_coupling_size_MHz": 7.47, "highest_NQR_line_MHz": 1.49}, "Ru1": {"Vzz_1e21_V_per_m2": 6.85, "asymmetry": 0.52, "isotope": "101Ru", "quadrupole_coupling_size_MHz": 76.1, "highest_NQR_line_MHz": 21.8}, "Ru2": {"Vzz_1e21_V_per_m2": -3.06, "asymmetry": 0.76, "isotope": "101Ru", "quadrupole_coupling_size_MHz": 34.0, "highest_NQR_line_MHz": 9.37}}}, "ground_state": {"method": "r²SCAN", "program": "dft", "energy_above_hull_meV_per_atom": 66, "magnetic_order": "ferromagnetic", "kind_of_order_is_decided_in_this_method": false}, "notes_on_the_results": {"notes": ["At Ba1, Ba2, Ru1 and Ru2, a coarser mesh of k-points may change the gradient by up to a quarter, or by 0.04 × 10²¹ V/m² where it is small.", "The remaining notes are on the crystal's structure and ground state.", "The magnetic order is undecided, since a rougher run with opposed spins, which are slight within the atomic spheres, ended near or below parallel spins and wasn't followed up."]}, "run_times": {"this_property": ["r²SCAN single point with electric field gradients (10 atoms, 1,080 k-points, spin-polarised): 14 min on 32 vCPUs (Intel Xeon).", "r²SCAN single point with electric field gradients (10 atoms, 486 k-points, spin-polarised): 16 min on 16 vCPUs (Intel Xeon).", "Together these used 12 vCPU-hours."]}}